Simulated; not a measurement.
{"subject": "Diffusion of one Ru adatom on one layer of pseudomorphic Pt on Ru(0001)", "series": ["Adatoms on one layer of pseudomorphic Pt on Ru(0001), in which the adatom changes", "Ru adatoms on Ru(0001), with a pseudomorphic cap beneath them, in which the cap changes"], "substrate": "The cell has Pt₁₆Ru₄₈ and one adatom, in 10.79 × 10.79 Å at 60°, and is 21.9 Å high. It was cut from the hcp crystal (a = 2.697 Å in r²SCAN+rVV10, and r²SCAN+rVV10's c/a of 1.577), with close-packed rows along x, and its lowest 32 atoms are held. The added element's arrangement is a chosen model, begun on the sites that continue the metal's own stacking, and wasn't compared with others, such as mixed, clustered or misfitted ones. The clean slab was relaxed in each semilocal method, also from one random shake, which found nothing lower by over 0.02 eV. No other reconstruction was tried, whatever the real face does.", "method": {"r²SCAN+rVV10": "Plane-wave PAW in the DFT code, with a cutoff of 570 eV (the middle of a smooth one), 3 × 3 k-points centred on Γ, Gaussian smearing of 0.15 eV extrapolated to zero, and a dipole correction. Spin is collinear, with a free moment. Each site and saddle is converged to 0.03 eV/Å on DFT's own forces, and each saddle's DFT curvature along its path is negative or nearly zero, unless a doubt says otherwise. Forces had an SCF tolerance of 1e-6 eV an atom, which is looser than the default. Each energy had the default, and the program's search for lower electronic states.", "PBEsol": "Converged in the same way at its own lattice constant (-0.2%), with a cutoff of 420 eV. Its points began at r²SCAN+rVV10's, and it had no search of its own for other sites or paths.", "RPBE": "Converged in the same way at its own lattice constant (+1.4%), with a cutoff of 420 eV. Its points began at r²SCAN+rVV10's, and it had no search of its own for other sites or paths.", "search": "The learned potential PET-MAD-S v1.6.0 and then PET-OMat-S v1.0.0, corrected to this case's 12 r²SCAN+rVV10 points, proposed the structures. From 6 unlike places it found 2 sites and traced 1 path between sites, and 4 exchanges with one surface atom, of which DFT followed the lowest if it came within about 0.6 eV of the hops. Every energy here is DFT's, but which sites a saddle joins, and the stability of each point in other directions, rest on that corrected potential. An exchange that DFT didn't follow can still end far below the adatom's lowest site.", "left_out": "The energies have no zero-point or thermal part, and no spin–orbit coupling. The cell is neutral, and the surface has no defects but those named."}, "known_errors": ["No measurement on a strained, capped, alloyed or partly covered metal was compared. Against 87 measured barriers on flat faces, mostly of metals, r²SCAN+rVV10's median error is 26% (0.08 eV), more often too high than too low, which misses our mark of 20%. Between cases that share an adatom or a substrate and differ by over 0.1 eV, it has the right order in 169 of 186 pairs, with a mean error of 47% of the mean difference. The measurements have errors too, and those of different laboratories sometimes differ severalfold. On the 67 that all three have, the median errors are 25% in r²SCAN+rVV10, 26% in PBEsol and 19% in RPBE.", "Against 26 measured adsorption energies of metal atoms, nearly all on metals, r²SCAN+rVV10's median error is 26% (0.53 eV; always guessing the measured median gives 15%), and it binds too strongly in 21. That misses our mark of 10%.", "A harder search from other starts, begun on another potential, was made for 24 random cases of this sort. It changed none of 31 barriers by over 0.03 eV, and 2 more had a value in only one of the searches. Rearranged structures are only met by chance, and it met one over 0.1 eV below the usual search's lowest in 1 of those cases. In one its lowest site was 1.6 eV (20%) higher.", "In 15 random cases on flat metals, two more layers with a finer k-mesh and more vacuum changed barriers by a mean of 0.01 eV (2% of their mean size) and at most 0.03 eV, and adsorption energies by a mean of 0.04 eV (1% or less of their mean size) and at most 0.14 eV. In 1 case the larger cell gave no barrier. In one more the two cells' lowest sites were unlike structures, 2.8 eV apart.", "In 11 random cases on flat metals, a wider cell changed barriers by a mean of 0.01 eV (3% of their mean size) and at most 0.07 eV, and adsorption energies by a mean of 0.04 eV (1% of their mean size) and at most 0.11 eV. In one more the two cells' lowest sites were unlike structures, 1.1 eV apart."], "meanings": "An adsorption energy is from the clean slab and the free atom, and is negative where the atom binds. A barrier for hopping is the highest saddle on the lowest route that was found from the adatom's lowest site to a copy of it, less that site's energy. A structure counts as rearranged, and not as a site, if an atom of the slab has left its place, or if the adatom lies over 2 Å below where it would touch the slab from above (by covalent radii).", "energies_eV": {"barrier for hopping, in the easiest direction": {"r²SCAN+rVV10": 0.121, "PBEsol": 0.154, "RPBE": 0.134}, "adsorption energy": {"r²SCAN+rVV10": -3.877, "PBEsol": -4.327, "RPBE": -3.127}}, "agreement_between_methods": ["The barrier for hopping spans 0.033 eV among these 3 methods, or 24% of their mean size.", "The adsorption energy spans 1.200 eV among these 3 methods, or 32% of their mean size.", "They agree on the sign of each energy that more than one of them gives."], "rates_per_second": {"about": "At 25, 100, 250 and 400 °C, for crossing one copy of that saddle from the site that its barrier counts from, by transition-state theory with no tunnelling or recrossing. Every method takes r²SCAN+rVV10's prefactors, which treat the adatom alone, on a held slab, as a quantum harmonic oscillator. The prefactors haven't been checked against measurements, and an error of 0.1 eV in a barrier changes a rate 49-fold at 25 °C and 5.6-fold at 400 °C.", "hopping, in the easiest direction": {"prefactor": "1.9e12, 1.9e12, 1.9e12, 1.9e12 (from vibrations of 2.5, 2.5 and 5.4 THz at the site, and 3.4 and 5.5 THz across the saddle)", "note": "The barrier is under 3 kT from 250 °C in r²SCAN+rVV10 and RPBE, and from 400 °C in PBEsol. The motion is then no longer by separate hops, and the rate is only a scale.", "r²SCAN+rVV10": "1.7e10, 4.3e10, 1.3e11, 2.3e11", "PBEsol": "4.7e9, 1.6e10, 6.1e10, 1.3e11", "RPBE": "1.0e10, 2.9e10, 9.6e10, 1.9e11", "fastest_over_slowest": "3.6, 2.8, 2.1, 1.8"}}, "routes_in_r²SCAN+rVV10": {"barrier for hopping, in the easiest direction": "Routes of this height span the whole plane. On the corrected potential one of them has 2 moves, of 1.6 and 1.6 Å, and advances by (-2.7, 0.0) Å."}, "sites_and_saddles_in_r²SCAN+rVV10": {"lowest site": {"place": "an hcp hollow (above an atom of the second layer)", "nearest_neighbours_A": "3 Pt at 2.54", "height_over_the_clean_slab's_outermost_atom_A": 1.98, "most_displaced_atom_of_the_slab": "Pt, by 0.05 Å", "adatom's_Bader_charge_e": 0.52, "adatom's_Hirshfeld_moment_muB": 3.01, "cell's_moment_muB": 4.56, "change_in_the_work_function_eV": -0.89, "atoms_around_the_adatom_A": "Ru 0.00 0.00 0.00; Pt 0.00 1.61 -1.97; Pt -1.39 -0.81 -1.97; Pt 1.39 -0.81 -1.97; Pt -2.71 1.56 -1.96; Pt 2.71 1.56 -1.96; Pt 0.00 -3.13 -1.96"}, "saddle of the hop": {"energy_over_the_lowest_site_eV": 0.121, "place": "a bridge", "nearest_neighbours_A": "2 Pt at 2.49", "height_over_the_clean_slab's_outermost_atom_A": 2.0, "most_displaced_atom_of_the_slab": "Pt, by 0.09 Å", "adatom's_Bader_charge_e": 0.51, "adatom's_Hirshfeld_moment_muB": 2.97, "cell's_moment_muB": 4.18, "change_in_the_work_function_eV": -0.89, "adatom's_rough_share_of_the_motion_along_the_path": 0.98, "atoms_around_the_adatom_A": "Ru 0.00 0.00 0.00; Pt 0.72 1.23 -2.04; Pt -0.70 -1.24 -2.04; Pt -1.99 1.15 -1.93; Pt 2.02 -1.17 -1.94; Pt -0.67 3.52 -1.99; Pt -3.38 -1.18 -1.99; Pt 3.41 1.17 -1.99; Pt 0.69 -3.53 -1.99"}, "other site 1": {"energy_over_the_lowest_site_eV": 0.035, "place": "an fcc hollow (above no atom of the second layer)", "nearest_neighbours_A": "3 Pt at 2.55", "height_over_the_clean_slab's_outermost_atom_A": 2.01, "most_displaced_atom_of_the_slab": "Pt, by 0.05 Å", "adatom's_Bader_charge_e": 0.52, "adatom's_Hirshfeld_moment_muB": 3.01, "cell's_moment_muB": 4.41, "change_in_the_work_function_eV": -0.9, "atoms_around_the_adatom_A": "Ru 0.00 0.00 0.00; Pt 1.39 0.80 -1.99; Pt -1.39 0.80 -1.99; Pt 0.00 -1.60 -1.99; Pt 0.00 3.12 -1.99; Pt 2.71 -1.56 -1.99; Pt -2.71 -1.56 -1.99"}}, "clean_surface": {"work_function_eV": {"r²SCAN+rVV10": 5.62, "PBEsol": 5.62, "RPBE": 5.34}, "top_layer's_d_band_centre_from_the_Fermi_level_eV": {"r²SCAN+rVV10": {"Pt": -2.79}}}, "free_atom": {"moment_muB": {"r²SCAN+rVV10": 4.0, "PBEsol": 4.0, "RPBE": 4.0}}, "run_times": ["r²SCAN+rVV10 relaxation of a bulk metal in the DFT code (2 atoms): 12 s on 8 vCPUs (AMD EPYC).", "r²SCAN+rVV10 relaxation of a clean slab (64 atoms): 545 s on 16 vCPUs (AMD EPYC).", "search for sites and paths on the learned potential PET-MAD-S v1.6.0 (65 atoms): 276 s on 8 vCPUs (AMD EPYC).", "r²SCAN+rVV10 single points that steer the search in the DFT code, 3 runs (65 atoms): 71 to 165 s each on 16 vCPUs (AMD EPYC).", "search for sites and paths on the learned potential PET-OMat-S v1.0.0, corrected to the DFT points so far, 3 runs (65 atoms): 51 to 85 s each on 8 vCPUs (AMD EPYC, Intel Xeon).", "r²SCAN+rVV10 points that settle a minimum, and its search for lower states, in the DFT code, 2 runs (65 atoms): 412 to 463 s each on 16 vCPUs (AMD EPYC).", "r²SCAN+rVV10 points that settle a saddle, and its search for lower states, in the DFT code (65 atoms): 537 s on 16 vCPUs (AMD EPYC).", "r²SCAN+rVV10 single point of a clean slab, with the search for lower states, in the DFT code (64 atoms): 586 s on 16 vCPUs (AMD EPYC).", "r²SCAN+rVV10 states of a free atom in the DFT code (1 atoms): 60 s on 8 vCPUs (AMD EPYC).", "r²SCAN+rVV10 single points for the adatom's vibrations in the DFT code, 2 runs (65 atoms): 428 to 432 s each on 16 vCPUs (AMD EPYC).", "PBEsol relaxation of a bulk metal in the DFT code (2 atoms): 8 s on 8 vCPUs (AMD EPYC).", "PBEsol relaxation of a clean slab, 2 runs (64 atoms): 16 to 187 s each on 16 vCPUs (AMD EPYC).", "PBEsol single point of a clean slab, with the search for lower states, in the DFT code (64 atoms): 298 s on 16 vCPUs (AMD EPYC).", "PBEsol states of a free atom in the DFT code (1 atoms): 14 s on 8 vCPUs (AMD EPYC).", "PBEsol points that settle a minimum, and its search for lower states, in the DFT code, 2 runs (65 atoms): 151 to 163 s each on 16 vCPUs (AMD EPYC).", "PBEsol points that settle a saddle, and its search for lower states, in the DFT code (65 atoms): 242 s on 16 vCPUs (AMD EPYC).", "RPBE relaxation of a bulk metal in the DFT code (2 atoms): 8 s on 8 vCPUs (AMD EPYC).", "RPBE relaxation of a clean slab, 2 runs (64 atoms): 16 to 191 s each on 16 vCPUs (AMD EPYC).", "RPBE single point of a clean slab, with the search for lower states, in the DFT code (64 atoms): 202 s on 16 vCPUs (AMD EPYC).", "RPBE states of a free atom in the DFT code (1 atoms): 16 s on 8 vCPUs (AMD EPYC).", "RPBE points that settle a minimum, and its search for lower states, in the DFT code, 2 runs (65 atoms): 141 to 177 s each on 16 vCPUs (AMD EPYC).", "RPBE points that settle a saddle, and its search for lower states, in the DFT code (65 atoms): 324 s on 16 vCPUs (AMD EPYC)."]}